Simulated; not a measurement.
{"formula": "RbGdS2", "space_group": "R-3m", "property": "altermagnetism and spin splitting", "method": {"name": "r²SCAN+rVV10", "program": "dft", "known_error": "Its classing of a given order agreed with a second analysis for all 137 antiferromagnets in our tests, so it is as sure as the calculated order and structure."}, "notes": ["These values belong to the calculated collinear order, which may well not be the real one, and another order would have others.", "The remaining notes are on the crystal's structure and ground state.", "The gap in r²SCAN+rVV10 is typically 20 to 30% too narrow, by our tests.", "r²SCAN+rVV10 can choose the wrong magnetic order, or give one to a crystal that really has none."], "structure": {"cell": {"a": 4.091, "c": 22.829}, "sites": [["Rb", "3a", 0, 0, 0], ["Gd", "3b", 0, 0, 0.5], ["S", "6c", 0, 0, 0.2318]], "relaxed_in": "r²SCAN+rVV10", "starting_structure": "a measured one from the Crystallography Open Database"}, "values": {"is_altermagnet": false, "largest_spin_moment_within_a_sphere_μB": 6.97}, "ground_state": {"method": "r²SCAN+rVV10", "program": "dft", "energy_above_hull_meV_per_atom": 0, "magnetic_order": "antiferromagnetic"}, "notes_on_the_results": {"notes": ["In the calculated order, spins are opposed in 2/3 of the Gd–Gd pairs at 4.09 Å. The real crystal's pattern can be another.", "It isn't an altermagnet, since a translation takes one spin's atoms to the other's, which makes the two spins' bands the same at every k-point. None of the orders that were searched is one."]}}